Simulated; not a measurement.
{"formula": "Zn2GeF6", "space_group": "P-31m", "property": "Seebeck coefficient against doping and temperature", "of": {"carriers": "electrons"}, "method": {"name": "Boltzmann equation at a constant relaxation time, on r²SCAN's bands with spin–orbit coupling", "program": "The DFT code and BoltzTraP2 26.3.1", "known_error": "In our only tests with gaps over 1 eV in r²SCAN, on three oxides and TiCoSb, whose gaps reach 2.2 eV, it fell short of all 14 measured coefficients, typically by a third."}, "notes": ["BoltzTraP2 interpolated the bands from 109 k-points that symmetry leaves distinct, and misses further points near the edges by about 1 meV.", "Each mass is that of one parabolic band with as many electrons and the same conductivity or Seebeck coefficient.", "The values without an axis are for grains of all orientations side by side.", "While one sign of carrier conducts, the coefficient depends on how the relaxation time changes with energy, and not on its length. The second set of values has scattering in proportion to the density of states, which in doped crystals missed measurements by more, nearly always falling short, and sometimes had the wrong sign.", "Doping only moves the Fermi level in the static crystal's bands, which is crude at 10²¹ per cm³. Phonon drag and polarons are left out, and whether the crystal can be so doped or so heated isn't calculated.", "The remaining notes are on the crystal's structure and ground state.", "The gap of a halide in r²SCAN is typically 25 to 35% too narrow, by our tests."], "caution": "Some of these results are doubtful; see the notes after them.", "values": {"net_doping_per_cm3": [1e+18, 1e+19, 1e+20, 1e+21], "seebeck_coefficient_microvolt_per_K": {"300 K": [-438, -245, -88, -22], "600 K": [-530, -333, -152, -49], "900 K": [-585, -388, -200, -78]}, "seebeck_coefficient_with_scattering_by_density_of_states_microvolt_per_K": {"300 K": [-388, -199, -57, -4], "600 K": [-478, -283, -109, -3], "900 K": [-530, -333, -148, -8]}, "seebeck_coefficient_by_axis_microvolt_per_K": {"a": {"300 K": [-439, -246, -88, -22], "600 K": [-530, -334, -153, -48], "900 K": [-586, -389, -201, -76]}, "c": {"300 K": [-437, -244, -86, -20], "600 K": [-528, -331, -150, -49], "900 K": [-583, -386, -198, -84]}}, "conductivity_over_relaxation_time_1e18_per_ohm_m_s": {"300 K": [0.042, 0.42, 4.0, 31], "600 K": [0.04, 0.4, 3.9, 31], "900 K": [0.039, 0.38, 3.7, 30]}, "conductivity_over_relaxation_time_by_axis_1e18_per_ohm_m_s": {"a": {"300 K": [0.044, 0.44, 4.2, 34], "600 K": [0.042, 0.42, 4.1, 33], "900 K": [0.041, 0.4, 3.9, 31]}, "c": {"300 K": [0.039, 0.38, 3.6, 27], "600 K": [0.037, 0.36, 3.5, 27], "900 K": [0.035, 0.34, 3.3, 26]}}, "fermi_level_above_the_conduction_band_bottom_eV": {"300 K": [-0.07, 0.0, 0.11, 0.48], "600 K": [-0.19, -0.07, 0.09, 0.46], "900 K": [-0.33, -0.15, 0.06, 0.44]}, "conductivity_mass_in_electron_masses": {"300 K": [0.67, 0.67, 0.7, 0.9], "600 K": [0.7, 0.7, 0.72, 0.92], "900 K": [0.73, 0.73, 0.75, 0.95]}, "seebeck_mass_in_electron_masses": {"300 K": [0.65, 0.65, 0.66, 0.72], "600 K": [0.66, 0.66, 0.67, 0.82], "900 K": [0.68, 0.68, 0.69, 0.9]}, "highest_power_factor_over_relaxation_time_1e10_W_per_m_K2_s": {"300 K": 3.3, "600 K": 9.1, "900 K": 18}, "doping_at_that_power_factor_per_cm3": {"300 K": 5e+19, "600 K": 1e+20, "900 K": 1e+21}, "seebeck_coefficient_at_that_power_factor_microvolt_per_K": {"300 K": -129, "600 K": -134, "900 K": -78}, "with_a_coefficient_of_at_least_100_microvolt_per_K": {"highest_power_factor_over_relaxation_time_1e10_W_per_m_K2_s": {"900 K": 17}, "doping_at_that_power_factor_per_cm3": {"900 K": 3e+20}, "seebeck_coefficient_at_that_power_factor_microvolt_per_K": {"900 K": -127}}, "gap_of_these_bands_eV": 3.85}, "structure": {"cell": {"a": 5.279, "c": 4.768}, "sites": [["Zn", "2c", "1/3", "2/3", 0], ["Ge", "1b", 0, 0, 0.5], ["F", "6k", 0.351, 0, 0.2282]], "relaxed_in": "r²SCAN", "starting_structure": "a calculated one from the Alexandria database"}, "ground_state": {"method": "r²SCAN", "program": "dft", "energy_above_hull_meV_per_atom": 108, "magnetic_order": "none"}, "notes_on_the_results": {"notes": ["The bands have a gap of 3.85 eV, against a gap of 3.86 eV without spin–orbit coupling.", "Within 0.3 eV of their bottom, the conduction bands have minima at A (one valley). Valleys with a barrier of under 15 meV between them count as one.", "The highest power factor is sought among the dopings of 10¹⁷ to 10²¹ per cm³ that give the coefficient the carriers' own sign, and leave the Fermi level within 0.5 eV of the gap. At 900 K it is still rising at one of those limits. At 900 K its coefficient is under 100 μV/K in size, so the carriers' own conduction of heat would leave a poor thermoelectric."]}, "run_times": {"this_property": ["r²SCAN+SOC single point with band energies, 2 runs (9 atoms, 96 k-points): 8 s (bands at 52 k-points) and 10 s (bands at 97 k-points) on 16 vCPUs (Intel Xeon).", "BoltzTraP2, band interpolation and Boltzmann transport (9 atoms, 3 bands, 109 irreducible k-points): 3 s on 4 vCPUs (AMD EPYC).", "BoltzTraP2, band interpolation and search for valleys (9 atoms, 3 bands, 109 irreducible k-points): 2 s on 4 vCPUs (AMD EPYC).", "Together these used 5.1 vCPU-minutes."]}}